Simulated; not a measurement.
{"formula": "YZnGe2", "space_group": "I4/mmm", "property": "optical response and colour of a metal", "method": {"name": "r²SCAN", "program": "dft", "known_error": "In our tests on 21 metals, its reflectance near 633 nm missed the measured one by 4 percentage points in the median, but by 19 to 28 in copper, TiN and AuAl₂, and in an earlier test by 38 in VN."}, "notes": ["The spectrum is that of independent particles, without local fields or spin–orbit coupling. The free electrons' damping isn't calculated, but taken as 0.1 eV. The transitions between bands are smeared by 0.1 eV, and their lifetimes, which would smooth peaks and dips, are left out.", "A reflectance is a flat surface's at normal incidence, and the colour is that of its mirror reflection in daylight. They and ε are means over polarisations. The film is free-standing and has that mean ε, and the sunlight is AM1.5G. The sphere is far smaller than the wavelength, and a value for a range is a mean over photon energy. The dip is the lowest clear local minimum from 390 to 750 nm, and its place is only rough.", "The lowest plasmon is taken as the first energy at which ε₁ rises through zero with an ε₂ under 2, or under 5 if that zero is sharp. The strongest peak of energy loss can lie far higher. Over 8 eV ε₁ often grazes zero, so the plasmon can be many eV wide, and another zero could have counted. Its energy hasn't been tested against measurement."], "values": {"unscreened_plasma_energy_of_free_electrons_eV": 4.56, "least_unscreened_plasma_energy_over_polarisations_eV": 3.6, "polarisation_of_plasmon_and_onset": "across c", "lowest_plasmon_eV": 15.56, "interband_onset_eV": null, "reflectance_percent": {"450 nm": 49, "550 nm": 45, "633 nm": 50, "650 nm": 53}, "permittivity_at_633_nm": {"ε1": -0.62, "ε2": 14}, "dip_in_reflectance": {"wavelength_nm": 500, "reflectance_percent": 45}, "interband_ε2": {"0.5 eV": 87, "0.75 eV": 53, "1 eV": 32, "1.25 eV": 23, "1.5 eV": 21, "2 eV": 13, "3 eV": 19, "5 eV": 8.4}, "plasmonic_quality_−ε1/ε2_at_633_nm": 0.05, "colour_CIELAB": {"L*": 74, "a*": 4, "b*": -2, "C*": 5}, "sunlight_absorbed_by_an_opaque_piece_percent": 41, "daylight_through_a_10_nm_film_percent": 30, "width_of_hyperbolic_range_eV": 0.0, "absorption_of_a_small_sphere_in_water_um2_per_um3": {"400 to 700 nm": 14, "700 to 1350 nm": 5.8}, "mean_interband_ε2_from_800_to_2500_nm": 40}, "structure": {"cell": {"a": 4.001, "c": 19.434}, "sites": [["Y", "4e", 0, 0, 0.1162], ["Zn", "4d", 0, 0.5, 0.25], ["Ge", "4c", 0, 0.5, 0], ["Ge", "4e", 0, 0, 0.335]], "relaxed_in": "r²SCAN", "starting_structure": "a calculated one from the Alexandria database"}, "ground_state": {"method": "r²SCAN", "program": "dft", "energy_above_hull_meV_per_atom": 74, "magnetic_order": "none"}, "notes_on_the_results": {"notes": ["The free electrons' plasma energy is 4.56 eV (5.0 across c and 3.6 along c). The plasmon is given for light polarised across c, where the crystal conducts best. That polarisation's ε₁ first rises through zero at 2.13 eV, but with an ε₂ of 13 that is too damped to count as a plasmon. The lowest zero that is sharp, or has little loss, is the plasmon at 15.56 eV.", "Up to 8 eV, the mean ε₂ of the transitions between bands has a local peak of 21 at 3.7 eV. For light polarised across c, the ε₂ of the transitions between bands is already over 1 at 0.3 eV, the lowest energy that is looked at, so no onset is given. A clear window, in which it stays under 1 just above the plasmon, is looked for only where the plasmon lies under 5 eV.", "At 633 nm, by axis, ε is −3.9 + 13i across c and 5.8 + 16i along c. Depending on the polarisation, it reflects 53% across c and 45% along c, a contrast of 8 points.", "The absorption of a small sphere of it in water has no strong, clear peak between 0.5 and 5 eV, but rises to 59 μm² per μm³ by 5 eV. The sphere's plasmon needs ε₁ near −3.5 and a small ε₂.", "From 2.98 eV to 3.65 eV, ε₁ is negative for one polarisation and positive for another, and that is the widest of several such stretches. But to count as hyperbolic it has to be larger in size than ε₂ in both, and no such range is 0.05 eV wide. Within that stretch it comes nearest at 3.20 eV, where ε is 1.9 + 19i across c and −0.83 + 17i along c.", "The remaining notes are on the crystal's structure and ground state.", "Another structure of this formula, one built by analogy in space group P4/nmm, lies 6 meV per atom below the crystal."]}, "run_times": {"this_property": ["r²SCAN single point with independent-particle optics (8 atoms, 512 k-points, 108 bands, k·p interpolation between the k-points): 78 s on 4 vCPUs (AMD EPYC)."]}}